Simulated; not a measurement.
{"formula": "CuAl2O4", "space_group": "Cm", "property": "magnetic ground state among collinear orders", "method": {"name": "r²SCAN+U (U = 3 eV on Cu)", "program": "dft", "known_error": "It can choose the wrong order, or give one to a crystal that really has none, and on three antiferromagnets of divalent Cu in our tests, r²SCAN with a U made the strongest coupling 1.3 to 1.9 times the measured one. Its competing phases and elements may have used any of our builds. Put on one zero, their energies agreed within 0.13 meV per atom in nine of ten, but about one magnetic run in fifty ended in another state."}, "notes": ["The moments are spins alone, and a site's is that within a sphere whose radius is about 0.4 of its atom's shortest bond.", "A label such as Cu2 counts that element's sites, in the structure's order.", "In our tests on ten oxides and oxychlorides of divalent Cu, the gap in r²SCAN with a U missed measured ones by 0.4 eV on average, and was from 1.0 too narrow to 0.4 too wide.", "With a U, an order of the d orbitals can distort a crystal far more than it really does."], "caution": "Some of these results are doubtful; see the notes after them.", "values": {"magnetic_order": "ferrimagnetic", "kind_of_order_is_decided_in_this_method": false, "net_moment_μB_per_formula_unit": 0.25, "magnetisation_T": 0.044, "site_moments_μB": {"Cu2": 0.75, "Cu1": 0.7, "Cu8": -0.72, "Cu7": -0.74, "Cu6": 0.72, "Cu5": 0.68, "Cu4": -0.68, "Cu3": 0.72, "O12": -0.06, "O24": 0.05, "O4": 0.06, "O20": 0.05, "O23": -0.05, "O19": 0.05, "O18": 0.12, "O14": 0.11, "O17": 0.12, "O5": 0.12, "O22": -0.12, "O2": -0.11, "O21": -0.04, "O9": -0.03}, "list_of_orders": [{"order": "spins opposed in none of the Cu4–Cu8 pairs at 3.28 Å, all of the Cu2–Cu7 pairs at 3.46 Å, all of the Cu1–Cu8 pairs at 5.28 Å and none of the Cu3–Cu7 pairs at 5.30 Å", "energy_meV_per_magnetic_atom": -0.6}, {"order": "the ground state's order (spins opposed in none of the Cu4–Cu8 pairs at 3.28 Å, all of the Cu2–Cu7 pairs at 3.46 Å, all of the Cu1–Cu8 pairs at 5.28 Å and all of the Cu3–Cu7 pairs at 5.30 Å)", "energy_meV_per_magnetic_atom": -0.6}, {"order": "spins opposed in none of the Cu4–Cu8 pairs at 3.28 Å, none of the Cu2–Cu7 pairs at 3.46 Å, all of the Cu1–Cu8 pairs at 5.28 Å and none of the Cu3–Cu7 pairs at 5.30 Å", "energy_meV_per_magnetic_atom": -0.5}, {"order": "parallel spins", "energy_meV_per_magnetic_atom": 0}, {"order": "spins opposed in all of the Cu4–Cu8 pairs at 3.28 Å, none of the Cu2–Cu7 pairs at 3.46 Å, all of the Cu1–Cu8 pairs at 5.28 Å and none of the Cu3–Cu7 pairs at 5.30 Å", "energy_meV_per_magnetic_atom": 1.5}]}, "structure": {"cell": {"a": 9.789, "b": 5.733, "c": 19.071, "beta": 100.4}, "sites": [["Cu", "2a", 0, 0, 0], ["Cu", "2a", 0.0525, 0, 0.1816], ["Cu", "2a", 0.143, 0, 0.4673], ["Cu", "2a", 0.2408, 0, 0.7487], ["Cu", "2a", 0.4836, 0, 0.4973], ["Cu", "2a", 0.6577, 0, 0.97], ["Cu", "2a", 0.7303, 0, 0.2459], ["Cu", "2a", 0.9006, 0, 0.7187], ["Al", "2a", 0.0233, 0, 0.5912], ["Al", "2a", 0.2629, 0, 0.339], ["Al", "2a", 0.3072, 0, 0.9324], ["Al", "2a", 0.3972, 0, 0.217], ["Al", "2a", 0.5363, 0, 0.0933], ["Al", "2a", 0.5506, 0, 0.6827], ["Al", "2a", 0.7797, 0, 0.8419], ["Al", "2a", 0.7925, 0, 0.4339], ["Al", "4b", 0.0098, 0.2493, 0.3411], ["Al", "4b", 0.025, 0.2472, 0.8426], ["Al", "4b", 0.2684, 0.247, 0.5919], ["Al", "4b", 0.2843, 0.2519, 0.0927], ["O", "2a", 0.0774, 0, 0.2919], ["O", "2a", 0.0901, 0, 0.7945], ["O", "2a", 0.2079, 0, 0.6449], ["O", "2a", 0.2338, 0, 0.147], ["O", "2a", 0.3329, 0, 0.5431], ["O", "2a", 0.3456, 0, 0.031], ["O", "2a", 0.4472, 0, 0.3925], ["O", "2a", 0.461, 0, 0.8938], ["O", "2a", 0.5627, 0, 0.2863], ["O", "2a", 0.589, 0, 0.7831], ["O", "2a", 0.7037, 0, 0.6435], ["O", "2a", 0.7233, 0, 0.1465], ["O", "2a", 0.8325, 0, 0.5338], ["O", "2a", 0.8505, 0, 0.0465], ["O", "2a", 0.9422, 0, 0.3935], ["O", "2a", 0.9643, 0, 0.896], ["O", "4b", 0.0912, 0.2229, 0.5353], ["O", "4b", 0.1062, 0.2765, 0.0382], ["O", "4b", 0.1964, 0.2417, 0.3992], ["O", "4b", 0.2106, 0.2651, 0.9003], ["O", "4b", 0.3346, 0.2161, 0.2794], ["O", "4b", 0.3481, 0.2773, 0.7862], ["O", "4b", 0.4544, 0.2639, 0.6497], ["O", "4b", 0.4617, 0.2105, 0.153]], "relaxed_in": "r²SCAN+U (U = 3 eV on Cu)", "starting_structure": "a calculated one from the Materials Project"}, "ground_state": {"method": "r²SCAN+U", "program": "dft", "energy_above_hull_meV_per_atom": 66}, "notes_on_the_results": {"notes": ["By their coarse meshes of k-points, the list's energies can be several meV off.", "The crystal's relaxation began in space group R3m with 56 atoms in the primitive cell, and didn't keep that symmetry.", "Another structure of this formula, one from the Materials Project in space group I4_1/amd, lies 23 meV per atom below the crystal.", "The magnetic order is undecided, since the lowest states are too close to rank with confidence. One of them has a net moment of 1.0 μB per formula unit, and the values are for another. Spins are parallel out to 3.41 Å, and opposed in all of the Cu2–Cu7 pairs at 3.46 Å and in all at 3.58 Å.", "This is the lowest state found from 53 collinear starts. The list's distances and energies, per Cu, are from rougher runs with fewer k-points, on the structure relaxed from parallel spins. With the two compared states relaxed and with the full k-points, this state lies 0.6 meV per Cu below parallel spins. The gap depends on the order: in r²SCAN+U and on the same k-points, another state, with a net moment of 1.0 μB per formula unit, has a gap that is 0.07 eV narrower. In the rougher runs, an opposed order at +1.6 meV per Cu has a gap in r²SCAN+U that is 0.20 eV wider than parallel spins'. The list leaves out further states, from −0.4 up.", "The electrons with a U may settle in several states, and this is the lowest that a search found in this cell. The orbitals with a U have less symmetry than the starting structure, and the atoms were free to follow. A run that starts from free atoms' orbitals, with high parallel spins, ends instead in a metal. That lies 10 meV per atom above the lowest state that a search of the orbitals finds, with both on a starting guess that a learned potential had relaxed and DFT hadn't."]}}